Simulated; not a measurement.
{"formula": "Y2Pd2Ge3", "space_group": "Cmcm", "property": "electric field gradients and quadrupole couplings", "method": {"name": "r²SCAN", "program": "our DFT code", "known_error": "In our tests on 74 crystals, 83 quadrupole couplings of various elements lay typically 10% from the measured ones, and within 25% four times in five, though small ones can be far off."}, "notes": ["The gradients are for atoms at rest. Vzz is the tensor's principal value of largest size. A coupling is the size of eQVzz/h, for the isotope's tabulated quadrupole moment Q (Stone, IAEA, INDC(NDS)-0833, 2021). A site's number counts its element's sites in the structure's order.", "The gradient at Pd is what is left of large parts that cancel. In our repeats of gradients over 0.3 × 10²¹ V/m² that passed our other checks, our DFT code's and VASP's sizes differed by over a quarter at 3 of 36 sites of Pd and 12 of 55 of Pt."], "caution": "Some of these results are doubtful; see the notes after them.", "values": {"sites": {"Y1": {"Vzz_1e21_V_per_m2": -1.05, "asymmetry": 0.95}, "Y2": {"Vzz_1e21_V_per_m2": 1.83, "asymmetry": 0.14}, "Pd": {"Vzz_1e21_V_per_m2": -2.17, "asymmetry": 0.16, "isotope": "105Pd", "quadrupole_coupling_size_MHz": 34.6, "highest_NQR_line_MHz": 10.3}, "Ge1": {"Vzz_1e21_V_per_m2": -4.34, "asymmetry": 0.51, "Vzz_axis": "along a", "isotope": "73Ge", "quadrupole_coupling_size_MHz": 20.6, "highest_NQR_line_MHz": 3.35}, "Ge2": {"Vzz_1e21_V_per_m2": -7.96, "asymmetry": 0.7, "Vzz_axis": "along a", "isotope": "73Ge", "quadrupole_coupling_size_MHz": 37.7, "highest_NQR_line_MHz": 6.04}}}, "structure": {"cell": {"a": 4.207, "b": 18.158, "c": 7.012}, "sites": [["Y", "4c", 0, 0.0538, 0.25], ["Y", "4c", 0, 0.8445, 0.25], ["Pd", "8f", 0, 0.3051, 0.549], ["Ge", "4c", 0, 0.2232, 0.25], ["Ge", "8f", 0, 0.4372, 0.0665]], "relaxed_in": "r²SCAN", "starting_structure": "a calculated one from the Alexandria database"}, "ground_state": {"method": "r²SCAN", "program": "our DFT code", "energy_above_hull_meV_per_atom": 4, "magnetic_order": "none"}, "notes_on_the_results": {"notes": ["By Löwdin's projections, Ge1's p orbital along the axis of Vzz holds 1.09 electrons, and the two across it 1.00 each on average; Ge2's p orbital along the axis of Vzz holds 1.15 electrons, and the two across it 0.94 each on average. These counts move charge from anions to cations, so they compare only between sites with like neighbours, and to about 0.03 electron. In our tests such counts followed large changes of a gradient, but not always those of about 10%.", "At Y1, Y2 and Pd, a coarser mesh of k-points may change the gradient by up to a quarter, or by 0.04 × 10²¹ V/m² where it is small.", "Where the asymmetry is near 1, Vzz's sign and axis say little."]}, "run_times": {"this_property": ["Our DFT code, r²SCAN single point with electric field gradients, 2 runs (14 atoms): 14 s (360 k-points) and 25 s (750 k-points) on 16 vCPUs (AMD EPYC).", "Our DFT code, r²SCAN single point (14 atoms, 360 k-points): 22 s on 16 vCPUs (AMD EPYC).", "Together these used 16 vCPU-minutes."]}}